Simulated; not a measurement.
{"formula": "C10H15As5Cu2FeI2", "space_group": "P-1", "property": "Mössbauer parameters", "of": {"nucleus": "57Fe"}, "method": {"name": "r²SCAN+rVV10", "program": "dft", "known_error": "In our tests its isomer shifts missed 37 measured ones by 0.07 mm/s on average, and its splittings were typically a quarter off, but far more in FeSi, FeP and FeSe and where d orbitals are nearly degenerate."}, "notes": ["The parameters are for atoms at rest. Velocities are for the γ ray of 14.41 keV. The splitting has the sign of eQVzz, for the excited level's tabulated quadrupole moment Q of +160 mb (Stone, IAEA, INDC(NDS)-0833, 2021).", "The isomer shift is against α-iron, at room temperature, from the density at the nucleus by a straight line that is fitted to the measured shifts of 37 sites.", "Spin–orbit coupling is left out, which can move the gradients at and beside I. In our tests it moved some heavy elements' by next to nothing, and Bi's in Bi₂Se₃ by over half.", "The remaining notes are on the crystal's structure and ground state.", "r²SCAN binds monovalent Cu in halides too weakly against divalent Cu and the metal, by 0.3 to 0.5 eV for each Cu atom in our tests against measurement. So it makes the real CuCl, CuBr and CuI unstable, and halides with less Cu too stable.", "r²SCAN+rVV10 puts Cu's and Ag's filled d levels too high, so such a compound's gap is typically 0.6 to 1.1 eV too narrow, and can close."], "values": {"sites": {"Fe": {"isomer_shift_mm_per_s": 0.44, "quadrupole_splitting_mm_per_s": 0.68, "Vzz_1e21_V_per_m2": 4.08, "asymmetry": 0.04, "Vzz_axis": "at 35° to its shortest bond (to C)"}}}, "structure": {"cell": {"a": 8.311, "b": 10.793, "c": 11.477, "alpha": 71.62, "beta": 82.79, "gamma": 78.48}, "sites": [["Fe", "2i", 0.2309, 0.282, 0.2888], ["Cu", "2i", 0.1212, 0.0454, 0.1037], ["Cu", "2i", 0.4397, 0.9335, 0.8955], ["C", "2i", 0.0458, 0.7105, 0.4855], ["C", "2i", 0.0419, 0.439, 0.2985], ["C", "2i", 0.076, 0.3543, 0.4199], ["C", "2i", 0.1193, 0.5257, 0.7572], ["C", "2i", 0.1881, 0.4894, 0.2411], ["C", "2i", 0.203, 0.5859, 0.1166], ["C", "2i", 0.2448, 0.3514, 0.4369], ["C", "2i", 0.313, 0.4356, 0.3269], ["C", "2i", 0.3335, 0.2806, 0.5504], ["C", "2i", 0.4814, 0.4679, 0.3092], ["As", "2i", 0.0568, 0.1158, 0.2894], ["As", "2i", 0.1343, 0.2697, 0.0966], ["As", "2i", 0.2847, 0.0478, 0.4101], ["As", "2i", 0.413, 0.2854, 0.1001], ["As", "2i", 0.4885, 0.8648, 0.7082], ["H", "2i", 0.0121, 0.1974, 0.5781], ["H", "2i", 0.104, 0.6445, 0.4308], ["H", "2i", 0.1041, 0.4922, 0.8575], ["H", "2i", 0.1427, 0.7335, 0.5273], ["H", "2i", 0.14, 0.5629, 0.05], ["H", "2i", 0.1467, 0.6859, 0.119], ["H", "2i", 0.1975, 0.4446, 0.7286], ["H", "2i", 0.1842, 0.6099, 0.7303], ["H", "2i", 0.2834, 0.1925, 0.6048], ["H", "2i", 0.3311, 0.5881, 0.0825], ["H", "2i", 0.3236, 0.3449, 0.6089], ["H", "2i", 0.433, 0.6134, 0.6358], ["H", "2i", 0.4643, 0.2496, 0.5293], ["H", "2i", 0.4714, 0.5104, 0.7869], ["H", "2i", 0.4804, 0.5559, 0.3376], ["I", "2i", 0.1354, 0.0842, 0.8585], ["I", "2i", 0.3969, 0.8629, 0.1426]], "relaxed_in": "r²SCAN+rVV10", "starting_structure": "a measured one from the Crystallography Open Database"}, "ground_state": {"method": "r²SCAN+rVV10", "program": "dft", "energy_above_hull_meV_per_atom": 80, "magnetic_order": "none"}, "notes_on_the_results": {"notes": ["By Löwdin's projections, Fe's d orbitals hold 6.94 electrons, and dxy + dx²−y² − (dxz + dyz)/2 − dz² is +0.27, with z along the axis of Vzz. These counts move charge from anions to cations, so they compare only between sites with like neighbours, and to about 0.03 electron. A positive imbalance makes Vzz more positive, but uneven p orbitals, which aren't counted, often outweigh it."]}, "run_times": {"this_property": ["r²SCAN+rVV10 single point with electric field gradients (70 atoms, 45 k-points): 63 s on 16 vCPUs (AMD EPYC).", "r²SCAN+rVV10 single point (70 atoms, 45 k-points): 96 s on 16 vCPUs (AMD EPYC).", "Together these used 42 vCPU-minutes."]}}